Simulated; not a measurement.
{"material": "amorphous Al₆₁Hf₂₇Ti₁₂ oxide", "family": "amorphous high-κ oxides", "design": {"base": "Al", "second": "Ti", "second_percent": 12, "third": "Hf", "third_percent": 27, "fourth": null, "fourth_percent": 0, "nitrogen": 0}, "nominal_atomic_percent": {"Al": 22.63, "Hf": 10.02, "O": 62.89, "Ti": 4.45}, "method": "The learned potential PET-MAD-S 1.6 cooled 6 melts of about 99 atoms (starting temperature 3300 to 4200 K) at 73 to 92 K/ps, with its pressure corrected to DFT's, to 45% of their starting temperature, and then to 300 K in a few ps. r²SCAN+rVV10 then relaxed each glass's atoms and volume at 0 K. Springs kept the hot anions from pairing. So fast a quench leaves more disorder than a real glass has, and the composition may really crystallise or unmix. VASP then calculated the cells in r²SCAN+rVV10 at one k-point, without spin. A cell counts as relaxed if no force is over 0.15 eV/Å. A learned potential proposes how the ions follow a strain or a field, and directions in which it slides are pinned. That can leave one cell's modulus a fifth too high. The moduli are Voigt's averages, an upper bound. Neighbours are counted within 1.32 times the cation's usual distance to its three nearest anions, and their means are over the cations. The mean bond length averages each kind of bond's median. The formation energy is from the elements' crystals and molecules, whose runs had their own cutoff and k-meshes, with no correction. The electrons' responses are plain r²SCAN's. The spectrum is of independent electrons on a finer mesh, with the empty bands raised by HSE06's shift. Tauc's line is fitted where α is 30,000 to 200,000 per cm, and no gap is given where it ends well below the cells' lowest transitions. The index is at 633 nm, from ε∞ in a finite field, with that spectrum's dispersion.", "check_against_measurements": {"summary": "Against measurements on dense films and bulk glasses of oxides and oxynitrides, this method's mean error, and its root-mean-square error in a change, were: density 1% low and 5% (45 cases); Young's modulus 18% low and 21% (29 cases); index 1% high and 3% (34 cases); dielectric constant κ 3% low and 37% (76 cases); Tauc gap 13% low and 23% (31 cases, and 1 with no value). Over amorphous materials of all sorts, they were 1% high and 2% for 50 bond lengths, and 1% high and 13% for 53 coordination numbers. No formation energy or thermal conductivity was compared.", "properties": {"density": {"bar": "met", "least_change_taken_as_resolved": "12%"}, "Young's modulus": {"bar": "missed, with an error in a change of 21% (23% among films), against a bar of 11% and 64% for predicting no change", "least_change_taken_as_resolved": "26%"}, "refractive index": {"bar": "missed, with an error in a change of 4.1% among films, against a bar of 3.5% and 19% for predicting no change", "least_change_taken_as_resolved": "7%"}, "dielectric constant κ": {"bar": "missed, with an error in a change of 37% (45% among films), against a bar of 15% and 90% for predicting no change", "least_change_taken_as_resolved": "57%"}, "Tauc gap": {"bar": "missed, with an error in a change of 23%, against a bar of 9% and 39% for predicting no change", "least_change_taken_as_resolved": "26%"}, "mean bond length": {"bar": "missed, with an error in a change of 2.7% among films, against a bar of 2% and 22% for predicting no change", "least_change_taken_as_resolved": "4%"}, "mean coordination number": {"bar": "missed, with an error in a change of 13% (15% among films), against a bar of 10% and 69% for predicting no change", "least_change_taken_as_resolved": "17%"}}}, "density_g_per_cm3": {"mean": 5.465, "standard_error": 0.058, "cells": 6}, "youngs_modulus_gpa": {"mean": 163.951, "standard_error": 7.351, "cells": 6}, "refractive_index": {"mean": 1.908, "standard_error": 0.01, "cells": 4}, "static_dielectric_constant": {"mean": 13.283, "standard_error": 0.449, "cells": 4}, "tauc_gap_ev": {"mean": 4.282, "standard_error": 0.149, "cells": 4}, "mean_coordination": {"mean": 5.332, "standard_error": 0.046, "cells": 6}, "mean_bond_length_angstrom": {"mean": 1.932, "standard_error": 0.005, "cells": 6}, "formation_energy_ev_per_atom": {"mean": -3.391, "standard_error": 0.005, "cells": 6}, "reuss_lower_bound_on_youngs_modulus_gpa": 149.984, "neighbours": {"Al": {"O": {"number": 4.769, "median_distance_angstrom": 1.821}}, "Hf": {"O": {"number": 6.533, "median_distance_angstrom": 2.112}}, "O": {"Al": {"number": 1.713, "median_distance_angstrom": 1.821}, "Hf": {"number": 1.051, "median_distance_angstrom": 2.112}, "Ti": {"number": 0.381, "median_distance_angstrom": 1.937}}, "Ti": {"O": {"number": 5.462, "median_distance_angstrom": 1.937}}}, "spectrum": {"note": "Near and below the gap it includes the defect states that so fast a quench leaves.", "photon_energy_ev": [3.3, 3.8, 4.3, 4.8, 5.3, 5.8, 6.3, 6.8, 7.3], "epsilon_2": [0.0, 0.0, 0.003, 0.101, 0.43, 0.934, 1.343, 1.478, 1.972]}, "notes_on_the_results": {"remarks": ["HSE06's highest filled and lowest empty levels at Γ, which may be a defect's, lie 4.44, 4.28, 4.48, 4.32 eV apart in the cells. It puts the six levels on each side of the gap 1.31 eV further apart, on average, than r²SCAN does.", "Tauc's line is fitted to the cells' mean r²SCAN spectrum of independent electrons, raised by that much, where α is 30,000 to 200,000 cm⁻¹. α first reaches 10,000 cm⁻¹ at 4.80 eV and 100,000 cm⁻¹ at 5.65 eV.", "The cells' own indices are 1.909, 1.903, 1.885, 1.934, and those cells' mean density is 5.397 g/cm³."]}, "run_times": ["melt and quench on the learned potential PET-MAD-S 1.6 (with VASP's single points, to correct its pressure), 6 runs (97 to 102 atoms): 2,924 to 8,528 s each on 4 vCPUs (AMD EPYC, Intel Xeon).", "r²SCAN+rVV10 relaxation in VASP, 6 runs (97 to 102 atoms): 225 to 704 s each on 16 vCPUs (AMD EPYC, Intel Xeon).", "r²SCAN response to a field in VASP, 4 runs (97 to 102 atoms): 725 to 824 s each on 16 vCPUs (AMD EPYC, Intel Xeon).", "r²SCAN+rVV10 force constants in VASP, 4 runs (97 to 102 atoms): 475 to 997 s each on 16 vCPUs (AMD EPYC, Intel Xeon).", "r²SCAN+rVV10 elastic constants in VASP, 6 runs (97 to 102 atoms): 812 to 1,135 s each on 16 vCPUs (AMD EPYC, Intel Xeon).", "HSE06 levels in VASP, 4 runs (97 to 102 atoms): 139 to 303 s each on 16 vCPUs (AMD EPYC, Intel Xeon).", "r²SCAN optical spectrum in VASP, 4 runs (97 to 102 atoms): 448 to 775 s each on 16 vCPUs (AMD EPYC)."]}